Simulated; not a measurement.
{"formula": "Y3IrSi2", "space_group": "Pnma", "property": "Mössbauer parameters", "of": {"nucleus": "193Ir"}, "method": {"name": "r²SCAN", "program": "dft", "known_error": "These runs use the DFT code's usual PAW data, as the ground state did."}, "notes": ["The hyperfine field rests on the calculated magnetic order, leaves out its orbital and dipolar parts, which can be as large, and isn't given as a value. It has hardly been tested at this nucleus, and may be several times off.", "Spin–orbit coupling is left out, which can move the gradients at and beside Ir. In our tests it moved some heavy elements' by next to nothing, and Bi's in Bi₂Se₃ by over half.", "The gradients are those of the magnetic state, whose order, uneven filling of the orbitals or slight distortion can give a site a gradient or an asymmetry that the structure's symmetry forbids."], "caution": "The crystal's structure or ground state is in some doubt; see the notes after the results.", "structure": {"cell": {"a": 11.496, "b": 4.167, "c": 11.387}, "sites": [["Y", "4c", 0.06, 0.25, 0.1225], ["Y", "4c", 0.2122, 0.25, 0.8022], ["Y", "4c", 0.3822, 0.25, 0.0571], ["Ir", "4c", 0.1288, 0.25, 0.3631], ["Si", "4c", 0.3033, 0.25, 0.4929], ["Si", "4c", 0.477, 0.25, 0.8115]], "relaxed_in": "r²SCAN", "starting_structure": "a calculated one from the Alexandria database"}, "values": {"sites": {"Ir": {"isomer_shift_mm_per_s": 1.32, "quadrupole_splitting_mm_per_s": 6.18, "Vzz_1e21_V_per_m2": 40.0, "asymmetry": 0.1, "Vzz_axis": "at 87° to its shortest bond (to Si)", "contact_hyperfine_field_T": null}}}, "ground_state": {"method": "r²SCAN", "program": "dft", "energy_above_hull_meV_per_atom": 35, "magnetic_order": "ferromagnetic", "kind_of_order_is_decided_in_this_method": false}, "notes_on_the_results": {"notes": ["The parameters are for atoms at rest. Velocities are for the γ ray of 73 keV. The splitting has the sign of eQVzz, for the ground level's tabulated quadrupole moment Q of +751 mb (Stone, IAEA, INDC(NDS)-0833, 2021).", "At Ir the calculation gives a contact hyperfine field of −5.8 T, counted as positive along the crystal's net spin moment.", "By Löwdin's projections in the DFT code, Ir's d orbitals hold 8.10 electrons, and dxy + dx²−y² − (dxz + dyz)/2 − dz² is −0.11, with z along the axis of Vzz. These counts move charge from anions to cations, so they compare only between sites with like neighbours, and to about 0.03 electron. A positive imbalance makes Vzz more positive, but uneven p orbitals, which aren't counted, often outweigh it.", "The isomer shift is against Ir metal, from the density at the nucleus by a straight line that is fitted to the measured shifts of 7 sites. So few sites make the known error itself unsure, and five of them are complex ions, which we calculated in salts of our own choice.", "The remaining notes are on the crystal's structure and ground state.", "The magnetic order is undecided, since a rougher run with opposed spins, which are slight within the atomic spheres, ended near or below parallel spins and wasn't followed up. DFT often gives a metal weak moments that the real one lacks, so this one's may not be real."]}, "run_times": {"this_property": ["r²SCAN single point with electric field gradients (24 atoms, 352 k-points, spin-polarised): 5.1 min on 16 vCPUs (Intel Xeon).", "r²SCAN single point with electric field gradients on a coarser k-mesh as a check (24 atoms, 162 k-points, spin-polarised): 2.1 min on 16 vCPUs (Intel Xeon).", "r²SCAN single point (24 atoms, 162 k-points, spin-polarised): 2.0 min on 16 vCPUs (Intel Xeon).", "Together these used 2.4 vCPU-hours."]}}